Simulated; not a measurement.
{"formula": "HfRh2Pt8", "space_group": "C2/m", "property": "electric field gradients and quadrupole couplings", "method": {"name": "r²SCAN", "program": "dft", "known_error": "These runs use the DFT code's usual PAW data, as the ground state did."}, "notes": ["The gradients are for atoms at rest. Vzz is the tensor's principal value of largest size. A coupling is the size of eQVzz/h, for the isotope's tabulated quadrupole moment Q (Stone, IAEA, INDC(NDS)-0833, 2021). A site's number counts its element's sites in the structure's order.", "Spin–orbit coupling is left out, which can move the gradients at and beside Hf and Pt. In our tests it moved some heavy elements' by next to nothing, and Bi's in Bi₂Se₃ by over half.", "The gradients are those of the magnetic state, whose order, uneven filling of the orbitals or slight distortion can give a site a gradient or an asymmetry that the structure's symmetry forbids. Where it makes a site's atoms differ, the largest is given. An NQR line leaves out the hyperfine field of that order, which would split it.", "The remaining notes are on the crystal's structure and ground state.", "The magnetic orders were compared without spin–orbit coupling, which is strong on Rh, and can change which is lowest."], "caution": "Some of these results are doubtful; see the notes after them.", "structure": {"cell": {"a": 14.238, "b": 3.931, "c": 6.27, "beta": 105.42}, "sites": [["Hf", "2a", 0, 0, 0], ["Rh", "4i", 0.2766, 0, 0.3714], ["Pt", "4i", 0.0938, 0, 0.4468], ["Pt", "4i", 0.1834, 0, 0.9148], ["Pt", "4i", 0.3641, 0, 0.8161], ["Pt", "4i", 0.4528, 0, 0.2742]], "relaxed_in": "r²SCAN", "starting_structure": "a calculated one from the Alexandria database"}, "values": {"sites": {"Hf": {"Vzz_1e21_V_per_m2": -2.88, "asymmetry": 0.05, "isotope": "177Hf", "quadrupole_coupling_size_MHz": 234, "highest_NQR_line_MHz": 50.2}, "Rh": {"Vzz_1e21_V_per_m2": 1.29, "asymmetry": 0.82}, "Pt1": {"Vzz_1e21_V_per_m2": 3.71, "asymmetry": 0.36, "Vzz_axis": "at 47° to its shortest bond (to Rh)"}, "Pt2": {"Vzz_1e21_V_per_m2": 0.74, "asymmetry": 0.65, "Vzz_axis": "at 46° to its shortest bond (to Pt)"}, "Pt3": {"Vzz_1e21_V_per_m2": -4.65, "asymmetry": 0.82, "Vzz_axis": "at 45° to its shortest bond (to Rh)"}, "Pt4": {"Vzz_1e21_V_per_m2": 2.76, "asymmetry": 0.56, "Vzz_axis": "at 22° to its shortest bond (to Rh)"}}}, "ground_state": {"method": "r²SCAN", "program": "dft", "energy_above_hull_meV_per_atom": 41, "magnetic_order": "ferromagnetic"}, "notes_on_the_results": {"notes": ["At Pt2, a coarser mesh of k-points changes the gradient by 10%.", "By Löwdin's projections in the DFT code, Pt1's d orbitals hold 8.94 electrons, and dxy + dx²−y² − (dxz + dyz)/2 − dz² is +0.01, with z along the axis of Vzz; Pt3's d orbitals hold 8.93 electrons, and dxy + dx²−y² − (dxz + dyz)/2 − dz² is +0.03, with z along the axis of Vzz; Pt4's d orbitals hold 8.94 electrons, and dxy + dx²−y² − (dxz + dyz)/2 − dz² is +0.02, with z along the axis of Vzz. These counts move charge from anions to cations, so they compare only between sites with like neighbours, and to about 0.03 electron. A positive imbalance makes Vzz more positive, but uneven p orbitals, which aren't counted, often outweigh it.", "The gradient at Pt1, Pt2, Pt3 and Pt4 is what is left of large parts that cancel.", "At Hf and Rh, a coarser mesh of k-points may change the gradient by up to a quarter, or by 0.04 × 10²¹ V/m² where it is small.", "We haven't compared a gradient at Pt1, Pt2, Pt3 and Pt4 with measurement, so the known error doesn't cover it.", "Where the asymmetry is near 1, Vzz's sign and axis say little.", "The remaining notes are on the crystal's structure and ground state.", "DFT often gives a metal weak moments that the real one lacks, so this one's may not be real."]}, "run_times": {"this_property": ["r²SCAN single point with electric field gradients (11 atoms, 1,250 k-points, spin-polarised): 3.3 min on 16 vCPUs (Intel Xeon).", "r²SCAN single point with electric field gradients on a coarser k-mesh as a check (11 atoms, 600 k-points, spin-polarised): 87 s on 16 vCPUs (Intel Xeon).", "r²SCAN single point (11 atoms, 588 k-points, spin-polarised): 56 s on 16 vCPUs (AMD EPYC).", "Together these used 91 vCPU-minutes."]}}